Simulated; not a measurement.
{"formula": "In2HfF6", "space_group": "P-3m1", "property": "one free layer's structure and bands, and the energy to peel it off the crystal", "method": {"name": "r²SCAN+rVV10, with HSE06 for the gap that is marked so", "program": "dft", "known_error": "In our tests its exfoliation energies lay within the wide scatter of measurements for three crystals and 35% under the one measurement for a fourth, the gaps of 11 monolayers were on average a fifth narrower than tunnelling spectra give on a substrate (which itself narrows them), and the ionisation energies of three dichalcogenides were within 0.15 eV of the usual values on a substrate, so that with the narrow gaps their affinities came out 0.4 to 0.6 eV too large, while wide-gap BN's ionisation energy was 1.5 eV too small. Those tests were all without HSE06."}, "notes": ["Energies are for each Å² that the layer has in the crystal.", "The layer's other figures leave out spin–orbit coupling.", "The shortest contact between the crystal's layers is F–F.", "The layer was relaxed with about 14 Å of vacuum between its images, keeping its symmetry, and wasn't tested for distortions or unstable vibrations. Its cell is converged to about 0.3% by its stress, with any steps made between relaxations in fixed cells.", "The space group and the ground state are the bulk crystal's, as are the sizes of the errors in the later notes, though their warnings about the method hold for the layer too.", "The remaining notes are on the crystal's structure and ground state.", "The gap of a halide in r²SCAN+rVV10 is typically 25 to 35% too narrow, by our tests."], "caution": "Some of these results are doubtful; see the notes after them.", "structure": {"free_layer": {"layer_group_in_its_standard_setting": "p-3m1", "cell": {"a": 5.755, "b": 5.755, "gamma": 120.0}, "columns": ["element", "x", "y", "height_Å"], "atoms": [["In", 0.3333, 0.6667, -2.719], ["In", 0.6667, 0.3333, 2.719], ["Hf", 0.0, 0.0, 0.0], ["F", 0.1629, 0.3259, -1.168], ["F", 0.1629, 0.8371, -1.168], ["F", 0.6741, 0.8371, -1.168], ["F", 0.3259, 0.1629, 1.168], ["F", 0.8371, 0.1629, 1.168], ["F", 0.8371, 0.6741, 1.168]], "relaxed_in": "r²SCAN+rVV10"}, "bulk_crystal": {"cell": {"a": 6.083, "c": 4.861}, "sites": [["In", "2d", "1/3", "2/3", 0.5746], ["Hf", "1a", 0, 0, 0], ["F", "6i", 0.1567, 0.8433, 0.234]], "relaxed_in": "r²SCAN+rVV10", "starting_structure": "a calculated one from the Alexandria database"}}, "values": {"exfoliation_energy_meV_per_Å2": 15.0, "exfoliation_energy_meV_per_atom": 53, "exfoliation_energy_without_relaxing_the_layer_meV_per_Å2": 28.2, "layer_band_gap_eV": 4.36, "layer_gap_is_direct": true, "layer_valence_top_at": "M", "layer_conduction_bottom_at": "M", "layer_band_gap_hse06_eV": 4.81, "layer_band_gap_with_spin_orbit_eV": 4.34, "layer_ionisation_energy_eV": 6.25, "layer_electron_affinity_eV": 1.88, "layer_magnetic_order": "none", "layer_thickness_between_outermost_nuclei_Å": 5.44, "layer_strain_when_freed_percent": -5.4, "layer_spacing_in_the_crystal_Å": 4.86, "shortest_contact_between_layers_Å": 3.07}, "ground_state": {"method": "r²SCAN+rVV10", "program": "dft", "energy_above_hull_meV_per_atom": 69, "magnetic_order": "none"}, "notes_on_the_results": {"notes": ["Where the edges lie is less sure than the gap, since other valleys may come close.", "In HSE06, by the DFT code, at the same positions and without spin–orbit coupling, the layer's gap is 4.81 eV, direct or nearly so. The crystal's gap in HSE06 is 3.90 eV.", "In the DFT code's r²SCAN+rVV10, the layer's gap is 4.34 eV with spin–orbit coupling and 4.36 eV without.", "The remaining notes are on the crystal's structure and ground state.", "Started from a learned potential's guess instead, DFT relaxes the crystal into another form, with space group P-3m1 and 20.07 Å³ per atom, which is 3 meV per atom lower.", "Another structure of this formula, one from Alexandria in space group C2/m, lies 6 meV per atom below the crystal."]}, "run_times": {"this_property": ["r²SCAN+rVV10 single point, 5 runs (9 atoms): from 7 s (96 k-points) to 10 s (16 k-points, cell with vacuum) on 4 vCPUs (AMD EPYC), summing to 43 s.", "r²SCAN+rVV10 relaxation in a fixed cell, 6 runs (9 atoms, 16 k-points, cell with vacuum): from 11 s (4 steps) to 18 s (6 steps) on 4 vCPUs (AMD EPYC), summing to 78 s.", "r²SCAN+rVV10 single point with band energies, 2 runs (9 atoms, 16 k-points, bands at 33 k-points, cell with vacuum): 6 to 8 s each on 16 vCPUs (AMD EPYC).", "r²SCAN+rVV10 single point with band energies, 2 runs (9 atoms, 16 k-points, bands at 14 k-points, cell with vacuum): 11 to 13 s each on 4 vCPUs (AMD EPYC).", "HSE06 single point with band energies, 2 runs (9 atoms): 10 s (36 k-points, bands at 3 k-points) and 13 s (16 k-points, bands at 1 k-point, cell with vacuum) on 16 vCPUs (AMD EPYC).", "r²SCAN+rVV10+SOC single point with band energies (9 atoms, 16 k-points, bands at 7 k-points, cell with vacuum): 8 s on 16 vCPUs (AMD EPYC).", "Together these used 22 vCPU-minutes."]}}